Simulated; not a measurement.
{"formula": "CePt2In7", "space_group": "I4/mmm", "property": "orbital make-up of the electronic states", "method": {"name": "r²SCAN, with Löwdin's projections of the states", "program": "our DFT code", "known_error": "In our tests on 61 crystals, our DFT code and VASP agreed within 0.05 eV on a centre and 1 point on a share nine times in ten, but another choice of orbitals often changes a share by 10 to 60% of itself, and typically moves a centre by 0.1 eV, or by 0.3 for an early metal's d and 0.7 for a metal's p."}, "notes": ["Our DFT code projects the states on free atoms' orbitals, made orthogonal by Löwdin's method, and our own script averages over energy, so counts and shares are approximate.", "A shell's centre is the mean energy of the middle 80% of its filled states, over all its element's atoms, and its marks are the means around their 10% and 90% points. Its count includes its share of the bonds, so a formally empty shell has one too.", "Energies are from the Fermi level, and states are counted down to −12 eV, or −17 for Ce 5d, In 5s and In 5p. A shell may have gaps between its marks, so its centre is a mean and needn't be a level. Weight in a distant band can pull a mark far out, and the centre too.", "Densities of states are of both spins, and are converged to about 5%, except beside narrow peaks and in dips. Those at the Fermi level are averaged over about 0.1 eV, so beside a steep edge they take in its tail.", "The rest of the states lies in shells that aren't named, such as most elements' outer s, or in no orbital, as between the atoms. Most metals' empty p shells aren't projected on, so their neighbours' counts and shares take in part of that weight.", "The d shell of Ce is wide enough to take in part of the neighbours' states, so its weight in the filled states and at the Fermi level can be too high.", "These states are calculated without spin–orbit coupling, which would split Ce 4f, In 5p and Pt 5d.", "The remaining notes are on the crystal's structure and ground state.", "r²SCAN leaves the 4f electron of trivalent Ce at the Fermi level, which can make an insulator a metal. A partly filled 4f shell has several states in r²SCAN, and a calculation can end in one that is up to 0.1 eV per atom above the lowest.", "r²SCAN can give a metal moments that are too large, or that the real one lacks, and can choose the wrong order."], "caution": "The crystal's structure or ground state is in some doubt; see the notes after the results.", "structure": {"cell": {"a": 4.644, "c": 21.682}, "sites": [["Ce", "2a", 0, 0, 0], ["Pt", "4e", 0, 0, 0.1741], ["In", "2b", 0, 0, 0.5], ["In", "4d", 0, 0.5, 0.25], ["In", "8g", 0, 0.5, 0.1075]], "relaxed_in": "r²SCAN", "starting_structure": "a calculated one from the Materials Project"}, "values": {"filled_shells": {"Ce 5d": {"electrons_per_atom": 2.6, "centre_eV": -2.35, "lower_mark_eV": -6.2, "upper_mark_eV": -0.4}, "Ce 4f": {"electrons_per_atom": 1.1, "centre_eV": -0.36, "lower_mark_eV": -1.2, "upper_mark_eV": -0.1}, "Pt 5d": {"electrons_per_atom": 9.0, "centre_eV": -3.51, "lower_mark_eV": -5.0, "upper_mark_eV": -2.1}, "In 5s": {"electrons_per_atom": 1.1, "centre_eV": -5.64, "lower_mark_eV": -8.4, "upper_mark_eV": -1.8}, "In 5p": {"electrons_per_atom": 1.9, "centre_eV": -3.21, "lower_mark_eV": -7.3, "upper_mark_eV": -0.6}}, "states_at_the_fermi_level_per_eV_per_atom": 0.36, "mean_states_per_eV_per_atom_in_ranges_from_the_fermi_level": {"−1.5 to 0 eV": 0.53, "−0.3 to 0 eV": 0.49, "0 to 0.3 eV": 0.32, "0 to 1.5 eV": 0.71}, "shares_at_the_fermi_level_percent": {"In 5p": 46, "Ce 4f": 20, "Ce 5d": 14, "Pt 5d": 8, "In 5s": 8, "the rest": 4}, "states_at_the_fermi_level_per_eV_per_atom_of_its_element": {"Ce 5d": 0.49, "Ce 4f": 0.72, "Pt 5d": 0.14, "In 5s": 0.04, "In 5p": 0.23}}, "ground_state": {"method": "r²SCAN", "program": "our DFT code", "energy_above_hull_meV_per_atom": 0, "magnetic_order": "antiferromagnetic"}, "notes_on_the_results": {"notes": ["Within 1.5 eV of the Fermi level the density of states, per eV and atom and averaged over about 0.1 eV, is highest (1.92) at the upper end of that range. Within 1.5 eV of the Fermi level it is lowest (0.32) at +0.15 eV.", "The remaining notes are on the crystal's structure and ground state.", "Learned potentials relaxed some other structures of this formula and put them higher, and DFT didn't calculate them, so one may still be lower."]}, "run_times": {"this_property": ["Our DFT code, r²SCAN single point with density of states (20 atoms, 256 k-points, 1,800-point k-mesh for the density of states, spin-polarised): 4.1 min on 16 vCPUs (AMD EPYC)."]}}